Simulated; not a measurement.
{"formula": "Co3(P2O7)2", "space_group": "P-1", "property": "relaxed structure and formation energy", "method": {"name": "r²SCAN+U (U = 2.3 eV on Co)", "program": "dft", "known_error": "On oxides and halides with a U in our tests, it missed measured formation enthalpies by 0.03 eV per atom and volumes by 1% on average. Its competing phases and elements may have used any of our builds. Put on one zero, their energies agreed within 0.13 meV per atom in nine of ten, but about one magnetic run in fifty ended in another state."}, "notes": ["The hull is built from a list of measured and predicted phases of these elements, in the same method. Most of those were relaxed by a learned potential and then loosely by DFT, which in a few left the potential's cell as it was.", "The energies of the metals with a U, and of O₂, F₂ and Cl₂, each have a shift that is fitted to measured formation enthalpies.", "A label such as Co1 counts that element's sites, in the structure's order.", "The formation energy is relative to Co's fitted energy, black P (measured enthalpies usually start from red P or else from white P, which lies higher) and O₂'s fitted energy.", "Its gap is called direct or indirect in the zone of the magnetic cell, which is twice as large as the crystal's primitive cell and folds its bands.", "In our tests on oxides, the gap in r²SCAN with a U missed measured ones by 0.5 eV on average, and was about as often too wide as too narrow.", "r²SCAN+U can choose the wrong magnetic order, or give one to a crystal that really has none."], "caution": "Some of these results are doubtful; see the notes after them.", "values": {"formation_energy_eV_per_atom": -1.986, "energy_above_hull_meV_per_atom": 87, "band_gap_eV": 0.91, "gap_is_direct": true, "least_direct_gap_eV": 0.91, "density_g_per_cm3": 3.3, "volume_Å3_per_atom": 12.57, "magnetic_order": "antiferromagnetic", "kind_of_order_is_decided_in_this_method": false, "net_moment_μB_per_formula_unit": 0.0, "dimensions_of_bonding": 3, "is_polar": false, "nearest_neighbours_Å": {"P–O": 1.48, "Co–O": 1.84}, "neighbours": {"Co1": "6 O (2 at 1.99, 2 at 2.05 and 2 at 2.70 Å)", "Co2": "5 O at 1.84 to 2.13 Å", "P1 and P2": "4 O at 1.48 to 1.61 Å", "O1, O2, O4 and O7": "1 P at 1.48 to 1.54 Å and 1 Co at 1.84 to 2.05 Å (P–O–Co 127 to 146°)", "O3": "2 P at 1.59 and 1.61 Å (140° apart)", "O5": "1 P at 1.56 Å and 2 Co at 1.96 and 2.13 Å", "O6": "1 P at 1.56 Å and 2 Co at 1.89 and 2.70 Å"}, "shortest_distances_of_other_pairs_Å": {"Co–Co": 3.09}, "lowest_mixture_of_other_formulas": [{"formula": "Co2P2O7", "space_group": "P2_1/c", "share_of_atoms": 0.524, "formation_energy_eV_per_atom": -2.133, "structure_is_from": "the Materials Project"}, {"formula": "CoP2O6", "space_group": "C2/c", "share_of_atoms": 0.429, "formation_energy_eV_per_atom": -2.231, "structure_is_from": "the Materials Project"}, {"formula": "O2", "share_of_atoms": 0.048}], "energy_above_that_mixture_meV_per_atom": 87}, "structure": {"cell": {"a": 5.601, "b": 6.883, "c": 7.301, "alpha": 97.9, "beta": 91.11, "gamma": 108.39}, "sites": [["Co", "1a", 0, 0, 0], ["Co", "2i", 0.3549, 0.5226, 0.3261], ["P", "2i", 0.0753, 0.3005, 0.6801], ["P", "2i", 0.3586, 0.6964, 0.9313], ["O", "2i", 0.0126, 0.097, 0.7457], ["O", "2i", 0.144, 0.6621, 0.4236], ["O", "2i", 0.1518, 0.4742, 0.8585], ["O", "2i", 0.2374, 0.855, 0.903], ["O", "2i", 0.3033, 0.3573, 0.5559], ["O", "2i", 0.408, 0.2904, 0.1844], ["O", "2i", 0.4304, 0.6884, 0.1297]], "relaxed_in": "r²SCAN+U (U = 2.3 eV on Co)", "before_relaxation": {"source": "a calculated one from the Materials Project", "space_group": "P1", "cell": {"a": 5.661, "b": 7.286, "c": 13.471, "alpha": 83.99, "beta": 82.59, "gamma": 89.46}, "sites": [["Co", "1a", 0, 0, 0], ["Co", "1a", 0.0827, 0.6762, 0.2577], ["Co", "1a", 0.1857, 0.3519, 0.5188], ["Co", "1a", 0.4914, 0.0076, 0.5001], ["Co", "1a", 0.587, 0.6747, 0.7599], ["Co", "1a", 0.6834, 0.3474, 0.0181], ["P", "1a", 0.0084, 0.9927, 0.4126], ["P", "1a", 0.085, 0.6014, 0.9124], ["P", "1a", 0.0862, 0.7563, 0.6048], ["P", "1a", 0.1617, 0.3569, 0.1036], ["P", "1a", 0.5084, 0.9965, 0.9124], ["P", "1a", 0.5837, 0.607, 0.4132], ["P", "1a", 0.5845, 0.7549, 0.1048], ["P", "1a", 0.6648, 0.3582, 0.6029], ["O", "1a", 0.0044, 0.8006, 0.9236], ["O", "1a", 0.0569, 0.9163, 0.3132], ["O", "1a", 0.1064, 0.4333, 0.2028], ["O", "1a", 0.1754, 0.5598, 0.5962], ["O", "1a", 0.1882, 0.5255, 0.0157], ["O", "1a", 0.2141, 0.1173, 0.4378], ["O", "1a", 0.2727, 0.1086, 0.9246], ["O", "1a", 0.2818, 0.5826, 0.828], ["O", "1a", 0.2978, 0.8879, 0.6115], ["O", "1a", 0.3631, 0.4847, 0.4056], ["O", "1a", 0.3867, 0.7687, 0.1899], ["O", "1a", 0.3989, 0.2513, 0.091], ["O", "1a", 0.463, 0.2294, 0.576], ["O", "1a", 0.4747, 0.8298, 0.0024], ["O", "1a", 0.5007, 0.804, 0.426], ["O", "1a", 0.5547, 0.9139, 0.8145], ["O", "1a", 0.6081, 0.4334, 0.7022], ["O", "1a", 0.6709, 0.5583, 0.0937], ["O", "1a", 0.6909, 0.5267, 0.5152], ["O", "1a", 0.711, 0.1216, 0.9359], ["O", "1a", 0.7742, 0.1045, 0.4272], ["O", "1a", 0.776, 0.5888, 0.327], ["O", "1a", 0.7987, 0.8812, 0.113], ["O", "1a", 0.863, 0.4824, 0.9043], ["O", "1a", 0.8867, 0.7729, 0.6887], ["O", "1a", 0.9021, 0.2529, 0.5904], ["O", "1a", 0.9607, 0.2284, 0.0772], ["O", "1a", 0.98, 0.8244, 0.5007]]}}, "notes_on_the_results": {"notes": ["DFT reaches this structure both by itself and after a learned potential has taken the relaxation's first steps. No distortion of lower symmetry was looked for, except any that an order of spins or orbitals brings, so the crystal may be unstable against one.", "The crystal's relaxation began in space group P1 with 42 atoms in the primitive cell, and ended within 0.03 Å of the higher symmetry of space group P-1.", "Through its 6 O, Co1 shares corners with 2 Co (Co–O–Co 117°) and 6 P. Through its 5 O, Co2 shares an edge with 1 Co, and corners with 1 Co (Co–O–Co 117°) and 5 P. Through its 4 O, each P shares corners with 4 Co and 1 P (P–O–P 140°).", "Another structure of this formula, one from the Materials Project in space group P2_1/c, lies 46 meV per atom below the crystal. That structure has a formation energy of −2.032 eV per atom and 11.6 Å³ per atom, and is listed with 42 atoms in its primitive cell. On its own mesh of k-points, that structure's gap is 0.2 eV in r²SCAN+U (a full calculation may find another magnetic order, and a gap that differs by about 1 eV).", "Occupations of the d shells' natural orbitals, out of 1 for each spin, with U = 2.3 eV on Co: Co2, majority 1.00 × 3, 0.99 × 2 and minority 1.00, 0.33, 0.23, 0.20, 0.14; Co1, majority 1.00 × 3, 0.99, 0.98 and minority 0.99, 0.98, 0.13, 0.04, 0.03.", "The electrons with a U may settle in several states, and this is the lowest that a search found in this cell."]}, "run_times": {"relaxation_and_ground_state": ["The learned potential PET-OMat, first guess at the structure, which DFT may not use (42 atoms): 27 s on 4 vCPUs (AMD EPYC).", "r²SCAN+U single point, 38 runs: from 28 s (42 atoms, 24 k-points, light settings) to 11 min (84 atoms, 15 k-points, spin-polarised, light settings) on 16 vCPUs, summing to 1.8 h.", "r²SCAN+U search for the lowest filling of the orbitals, 3 runs (spin-polarised, light settings): from 4.8 min to 9.1 min (both of those: 42 atoms, 6 k-points) on 16 vCPUs (Intel Xeon), summing to 20 min.", "r²SCAN+U relaxation, 9 runs: from 2.2 min (42 atoms, 40 k-points, 12 steps) to 13 min (84 atoms, 24 k-points, spin-polarised, 11 steps) on 16 vCPUs (Intel Xeon), summing to 55 min.", "r²SCAN+U single point, 3 runs (spin-polarised, light settings): from 1.7 min (42 atoms, 24 k-points) to 12 min (84 atoms, 16 k-points) on 16 vCPUs (Intel Xeon), summing to 23 min.", "r²SCAN+U single point with band energies, 2 runs (42 atoms, 80 k-points, spin-polarised): 4.4 min (bands at 68 k-points) and 5.7 min (bands at 156 k-points) on 16 vCPUs (Intel Xeon).", "Together these used 58 vCPU-hours."]}}